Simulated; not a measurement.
{"formula": "KRhBeH6", "space_group": "P312", "property": "refractive index and optical absorption", "method": {"name": "r²SCAN by independent particles, moved to HSE06's gap, without excitons, local fields, phonons or spin–orbit coupling", "program": "dft", "known_error": "In our tests on 54 crystals with direct gaps over 1.2 eV, it missed the refractive index measured below the gap by 3% on average, while Abbe numbers were about a quarter too high, and absorption near the edge was often only half the measured."}, "notes": ["If this gap lies between the filled and the empty d levels of Rh, excitations within that shell can absorb light far below it.", "The onsets share the error of HSE06's gap. In our tests on 13 compounds of Ru, Rh or Os without moments, to which it gave under 2.3 eV, HSE06's gap was always wider than the measured one, by 0.35 eV on average.", "Coordinates of k are in the reciprocal axes of the conventional cell.", "The remaining notes are on the crystal's structure and ground state.", "The gap in r²SCAN is typically 20 to 30% too narrow, by our tests."], "caution": "Some of these results are doubtful; see the notes after them.", "structure": {"cell": {"a": 4.336, "c": 5.767}, "sites": [["K", "1a", 0, 0, 0], ["Rh", "1d", "1/3", "2/3", 0.5], ["Be", "1f", "2/3", "1/3", 0.5], ["H", "6l", 0.0087, 0.3652, 0.3394]], "relaxed_in": "r²SCAN", "starting_structure": "a calculated one from the Alexandria database"}, "values": {"refractive_index_at_long_wavelengths": 1.97, "electronic_permittivity": 3.87, "refractive_index_at_589_nm": 2.03, "refractive_index_at_589_nm_by_polarisation": {"across c": 2.12, "along c": 1.85}, "birefringence_at_long_wavelengths": 0.227, "birefringence_at_589_nm": 0.269, "abbe_number": 21, "onset_of_direct_absorption_at_1_per_μm_eV": 4.01, "onset_above_band_gap_eV": 1.3, "onset_of_direct_absorption_at_10_per_μm_eV": 4.41, "direct_absorption_at_589_nm_per_μm": 0, "efficiency_of_an_ideal_solar_cell_0.5_μm_thick_by_direct_absorption_percent": 0.0}, "ground_state": {"method": "r²SCAN", "program": "dft", "energy_above_hull_meV_per_atom": 43, "magnetic_order": "none"}, "notes_on_the_results": {"notes": ["Every transition is moved up by 1.14 eV, which makes the least direct gap 3.92 eV, as in HSE06. The band gap in HSE06 is 2.71 eV, and without phonons nothing is absorbed between the two.", "The transition across r²SCAN's least direct gap, at a point near k = (0.33, 0.33, 0.4), is weak: its Kane energy 2|p|²/m is 0.02 eV, as a mean over polarisations (0.00 across c and 0.06 along c). The first transition at that point whose mean Kane energy is 1 eV or more lies 0.38 eV higher.", "Some polarisation reaches 1 per μm at 4.00 eV, and at 4.12 eV all of them do, a spread of 0.12 eV. By axis, it is first reached at 4.00 eV across c and 4.12 eV along c.", "Up to 11 eV, the mean ε₂, smoothed by 0.1 eV, has peaks of 4.9 at 6.2 eV, 5.7 at 7.9 eV and 4.3 at 8.8 eV.", "Sunlight (AM1.5G) offers 3.9 mA/cm² above the band gap of 2.71 eV, of which a film 500 nm thick on a mirror, with no reflection at its front, absorbs 0.0 by direct transitions. With only the radiative loss of a perfect absorber with that gap, a film's efficiency would be 0.0%. With so indirect a gap a real film also absorbs with a phonon's help, as silicon does, and could be far more efficient.", "Spin–orbit coupling, which is left out, narrows the band gap by 0.06 eV, and may move the onsets by as much."]}, "run_times": {"this_property": ["HSE06 single point with band energies (9 atoms, 108 k-points, bands at 3 k-points): 15 s on 16 vCPUs (Intel Xeon).", "r²SCAN single point with independent-particle optics (9 atoms, 245 k-points, 46 bands, k·p interpolation between the k-points): 26 s on 4 vCPUs (Intel Xeon).", "r²SCAN single point with independent-particle optics (9 atoms, 245 k-points, 1 k-point for the optics, 19 empty bands): 9 s on 4 vCPUs (Intel Xeon).", "Together these used 6.3 vCPU-minutes."]}}